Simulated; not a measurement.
{"material": "amorphous SiO₂/largely crystalline HfO₂ with an oxide layer of 75% Ag and 25% Mo", "family": "dipole layers between amorphous silica and largely crystalline hafnia", "design": {"dopant": "Mo", "codopant": "Ag", "share": 75}, "added_cations_1e14_per_cm2": {"Ag": 5.44, "Mo": 1.81}, "method": "Learned potentials made this structure. NEP89 quenched the two films, and PET-MAD relaxed them, and then, with every mass set to 25 u, melted the middle of the stack at 5000 K, held it at 3200 K for 4.5 ps, cooled it to 1400 K in 9 ps and then to 100 K, and relaxed it. r²SCAN at 500 eV (PAW, Γ point, dipole correction) then relaxed it for up to 12 steps, towards 0.12 eV/Å. Atoms tagged 0 stayed where the potentials put them, and those tagged 2 moved as one body. The undoped stacks' and crystalline oxides' values were calculated beforehand in the DFT code, with the same PAW files. A threshold shift is the vacuum step of a blank, which is the same stack with a layer of HfO₂, less this stack's.", "check_against_measurements": "This method missed its check: for six elements, differences between mean shifts were 0.32 V off, where 0.25 was allowed and predicting no change gives 0.44. That supports a large change's direction, and not its size. The other quantities are unchecked. No measured shift was compared for Ag. No measured shift was compared for Mo.", "limits": "There is no silicon channel, gate metal or fixed charge, and the layer was put at the interface by hand. The potentials have no explicit long-range electrostatics. PET-MAD's energies favour large dipoles more than r²SCAN's do, so it probably exaggerates differences between layers. The slab's free faces can set its gap. The melt's height is fixed by an assumed volume for each oxide, which the added thickness mostly repeats.", "note": "This is one small glass. Its step scatters from glass to glass by 0.6 to 1.2 V, depending on the layer, so only the mean of many is a prediction. A state's shares are as the DFT code divides it among the atoms, and another division would give other shares.", "zero_of_the_shifts": "The blank only adds HfO₂ to HfO₂, which should shift nothing, yet its vacuum step lies 0.26 ± 0.05 V from that of the stack with no layer, for an unknown cause. So the zero of these shifts is unsure by about that much, and those from the blank were mostly more negative than the measured ones.", "threshold_shift_of_all_cells_V": {"mean": -0.892, "standard_error": 0.084, "cells": 124, "mean_from_the_stack_with_no_layer": -0.617}, "r2SCAN": {"vacuum_step_hafnia_less_silica_eV": -0.329, "slab_gap_eV": 2.031, "highest_filled_state_shares": {"Si": 0.0, "O": 0.42, "Hf": 0.04, "Mo": 0.0, "Ag": 0.54}, "lowest_empty_state_shares": {"Si": 0.01, "O": 0.36, "Hf": 0.02, "Mo": 0.58, "Ag": 0.03}, "threshold_shift_V": -0.912, "largest_force_left_eV_per_angstrom": 0.082, "dopants": {"Ag": {"effective_coordination_number": 3.69, "oxygen_bond_angstrom": 2.358, "share_of_its_oxygens_on_Si": 0.33, "share_of_its_oxygens_on_Hf": 0.58}, "Mo": {"effective_coordination_number": 4.33, "oxygen_bond_angstrom": 1.809, "share_of_its_oxygens_on_Si": 0.11, "share_of_its_oxygens_on_Hf": 0.44}}, "Si_O_Si_bridges": 45, "oxygens_on_one_Si": 6, "O_O_bonds": 0}, "structure_from_the_learned_potentials": {"cell_angstrom": [10.5, 10.5, 29.0], "elements": "Si Si O O O O Si Si O Si Si Si O O Si O O O O O Si Si Si O Si Si O O Si Si O Si O O O O O Si Si O O O O O O O O O O O Si O Si O O O Si O O O Si O O O O O O O O Si Si O O O O O Hf Hf Hf O O O Hf O O O O O Hf O Hf O Hf O O O O Hf O O Hf O Hf Hf Hf O O Hf Hf O Hf O O O O O Hf O O O O O Hf Hf Hf O Hf O Hf O O O O O O Hf O O O O O Hf O Hf Mo O Ag O O O O O Mo Ag O Ag O O Ag Ag Ag", "tags": "11101110100010000010101010011111000100001110011001001010010111100110010111211111121212222121212112221222111211222212111221212112221111222222112111111111111111111", "positions_angstrom": [[0.153, 0.525, 11.073], [8.116, 1.097, 9.192], [2.135, 5.853, 9.647], [2.651, 1.291, 7.181], [3.12, 6.698, 15.685], [6.722, 5.176, 11.071], [2.732, 7.486, 14.33], [8.625, 1.405, 6.071], [0.908, 3.651, 9.965], [2.862, 2.906, 7.111], [1.826, 6.92, 8.464], [10.411, 3.842, 6.022], [3.805, 5.238, 19.146], [6.499, 3.457, 7.345], [7.624, 4.631, 7.389], [4.256, 3.054, 6.19], [7.015, 5.874, 6.565], [8.949, 10.359, 5.649], [0.165, 10.032, 12.324], [7.37, 8.236, 5.523], [0.05, 3.52, 11.343], [3.783, 0.12, 7.218], [2.398, 4.248, 9.812], [3.461, 9.398, 6.187], [6.783, 6.842, 11.235], [7.291, 8.768, 8.729], [8.755, 1.414, 7.715], [10.02, 5.241, 17.806], [1.705, 4.726, 13.729], [4.642, 0.88, 12.844], [6.272, 2.055, 15.991], [4.408, 8.56, 11.96], [2.096, 7.242, 5.318], [6.136, 8.044, 7.839], [7.091, 1.838, 5.585], [4.019, 8.015, 13.433], [9.135, 4.276, 6.934], [0.604, 6.722, 5.805], [6.324, 7.329, 6.376], [3.176, 3.6, 8.57], [3.146, 1.396, 12.356], [1.035, 4.422, 15.164], [7.45, 2.465, 9.888], [7.843, 4.937, 8.952], [9.776, 2.42, 5.44], [7.484, 7.806, 10.057], [1.531, 8.368, 9.152], [1.421, 3.504, 6.605], [3.222, 7.095, 7.641], [9.059, 4.05, 11.145], [3.409, 7.758, 6.163], [8.639, 8.682, 7.77], [7.695, 4.082, 10.295], [4.869, 7.239, 5.654], [3.099, 8.931, 11.077], [10.0, 7.893, 5.54], [8.78, 8.806, 6.122], [1.459, 0.263, 10.086], [7.026, 10.352, 8.977], [2.007, 6.308, 13.423], [3.664, 2.986, 12.365], [5.244, 7.431, 11.193], [3.357, 3.87, 11.06], [5.224, 0.85, 6.994], [3.758, 9.966, 8.679], [0.732, 4.405, 12.485], [5.232, 2.428, 12.58], [0.204, 5.249, 5.185], [0.657, 6.54, 7.423], [2.504, 9.583, 9.707], [5.748, 2.313, 6.473], [9.3, 0.506, 10.141], [3.63, 0.169, 16.768], [6.36, 2.375, 20.151], [7.836, 2.478, 23.81], [7.475, 7.269, 15.369], [9.764, 4.754, 19.73], [5.419, 4.182, 19.636], [7.329, 7.647, 19.759], [1.689, 7.638, 17.845], [8.995, 2.835, 19.352], [2.586, 5.983, 23.804], [1.768, 9.621, 18.029], [10.278, 2.481, 23.753], [0.086, 9.503, 16.618], [7.838, 5.977, 23.805], [2.58, 9.482, 23.807], [10.232, 7.734, 21.796], [8.983, 7.73, 23.382], [6.607, 4.067, 18.044], [6.396, 9.478, 22.282], [1.006, 2.563, 20.204], [8.984, 0.727, 23.385], [6.158, 6.076, 20.125], [7.509, 4.225, 21.993], [4.775, 0.505, 14.386], [8.667, 4.99, 13.893], [3.73, 0.729, 23.383], [4.982, 0.728, 21.798], [7.511, 0.726, 21.997], [0.461, 2.622, 16.366], [4.983, 7.727, 21.796], [3.73, 7.731, 23.38], [3.732, 4.23, 23.384], [4.844, 0.666, 19.728], [6.336, 9.439, 20.175], [1.135, 5.461, 20.068], [1.147, 5.983, 22.277], [8.613, 9.498, 16.839], [8.645, 0.421, 18.272], [6.396, 5.977, 22.281], [7.51, 7.729, 21.995], [4.982, 4.228, 21.8], [10.234, 0.729, 21.797], [3.441, 9.866, 19.247], [10.279, 5.982, 23.75], [1.096, 5.999, 16.835], [5.9, 0.911, 18.064], [8.719, 6.288, 20.134], [2.26, 7.734, 21.988], [2.261, 0.732, 21.991], [9.014, 2.635, 16.579], [6.395, 2.475, 22.283], [10.24, 1.088, 19.531], [1.144, 9.483, 22.277], [0.721, 9.819, 19.723], [7.546, 2.278, 17.982], [10.274, 9.483, 23.752], [1.147, 2.482, 22.279], [2.585, 2.482, 23.808], [0.897, 1.264, 17.861], [1.746, 4.003, 17.505], [8.737, 9.978, 14.872], [0.73, 1.309, 14.945], [5.021, 9.478, 23.75], [8.983, 4.227, 23.38], [5.027, 2.478, 23.756], [5.029, 5.982, 23.756], [7.832, 9.478, 23.815], [2.261, 4.231, 21.993], [6.342, 9.608, 16.238], [2.353, 3.91, 19.364], [10.233, 4.228, 21.794], [0.201, 9.982, 14.414], [8.816, 6.691, 14.282], [1.785, 8.759, 14.514], [7.296, 9.352, 13.338], [10.138, 6.69, 15.601], [0.156, 1.987, 11.76], [5.198, 10.03, 12.087], [3.892, 2.563, 19.52], [7.393, 7.142, 12.681], [5.282, 0.505, 16.212], [5.345, 6.885, 15.76], [7.99, 7.983, 17.961], [7.364, 3.561, 14.85], [3.071, 3.825, 13.606], [9.815, 7.775, 13.291], [7.797, 5.692, 17.114], [0.809, 7.657, 11.64], [3.607, 7.481, 19.711]]}, "structure_after_r2SCAN": {"cell_angstrom": [10.5, 10.5, 29.0], "elements": "Si Si O O O O Si Si O Si Si Si O O Si O O O O O Si Si Si O Si Si O O Si Si O Si O O O O O Si Si O O O O O O O O O O O Si O Si O O O Si O O O Si O O O O O O O O Si Si O O O O O Hf Hf Hf O O O Hf O O O O O Hf O Hf O Hf O O O O Hf O O Hf O Hf Hf Hf O O Hf Hf O Hf O O O O O Hf O O O O O Hf Hf Hf O Hf O Hf O O O O O O Hf O O O O O Hf O Hf Mo O Ag O O O O O Mo Ag O Ag O O Ag Ag Ag", "tags": "11101110100010000010101010011111000100001110011001001010010111100110010111211111121212222121212112221222111211222212111221212112221111222222112111111111111111111", "positions_angstrom": [[0.173, 0.54, 11.042], [8.127, 1.094, 9.197], [2.14, 5.865, 9.645], [2.651, 1.291, 7.181], [3.24, 6.851, 15.679], [6.756, 5.183, 11.084], [2.819, 7.543, 14.295], [8.625, 1.405, 6.071], [0.919, 3.662, 9.961], [2.862, 2.906, 7.111], [1.826, 6.92, 8.464], [10.411, 3.842, 6.022], [3.703, 5.265, 18.948], [6.499, 3.457, 7.345], [7.624, 4.631, 7.389], [4.256, 3.054, 6.19], [7.015, 5.874, 6.565], [8.949, 10.359, 5.649], [0.211, 10.048, 12.28], [7.37, 8.236, 5.523], [0.093, 3.54, 11.36], [3.783, 0.12, 7.218], [2.402, 4.26, 9.806], [3.461, 9.398, 6.187], [6.778, 6.852, 11.232], [7.291, 8.768, 8.729], [8.755, 1.414, 7.715], [9.875, 5.502, 17.704], [1.858, 4.726, 13.719], [4.816, 0.9, 12.635], [6.532, 2.159, 15.826], [4.422, 8.571, 11.866], [2.096, 7.242, 5.318], [6.136, 8.044, 7.839], [7.091, 1.838, 5.585], [4.084, 8.126, 13.38], [9.135, 4.276, 6.934], [0.604, 6.722, 5.805], [6.324, 7.329, 6.376], [3.176, 3.6, 8.57], [3.251, 1.404, 12.399], [1.22, 4.405, 15.164], [7.496, 2.474, 9.897], [7.843, 4.937, 8.952], [9.776, 2.42, 5.44], [7.49, 7.81, 10.051], [1.514, 8.392, 9.087], [1.421, 3.504, 6.605], [3.222, 7.095, 7.641], [9.112, 4.093, 11.135], [3.409, 7.758, 6.163], [8.639, 8.682, 7.77], [7.73, 4.094, 10.309], [4.869, 7.239, 5.654], [3.06, 8.872, 11.028], [10.0, 7.893, 5.54], [8.78, 8.806, 6.122], [1.483, 0.294, 10.055], [7.026, 10.352, 8.977], [2.167, 6.301, 13.403], [3.761, 2.994, 12.31], [5.225, 7.395, 11.131], [3.363, 3.891, 11.039], [5.224, 0.85, 6.994], [3.758, 9.966, 8.679], [0.842, 4.373, 12.504], [5.343, 2.454, 12.288], [0.204, 5.249, 5.185], [0.657, 6.54, 7.423], [2.488, 9.582, 9.679], [5.748, 2.313, 6.473], [9.319, 0.486, 10.116], [3.738, 0.643, 16.29], [6.227, 2.455, 20.053], [7.638, 2.56, 23.69], [7.753, 7.512, 15.375], [9.639, 4.852, 19.584], [5.327, 4.248, 19.485], [7.186, 7.712, 19.681], [1.648, 7.626, 17.854], [8.92, 2.906, 19.231], [2.388, 6.065, 23.683], [1.558, 9.603, 18.051], [10.08, 2.563, 23.632], [0.028, 9.451, 16.515], [7.64, 6.059, 23.685], [2.382, 9.564, 23.687], [10.034, 7.816, 21.676], [8.785, 7.812, 23.262], [6.592, 4.154, 17.939], [6.198, 9.56, 22.162], [0.871, 2.609, 20.094], [8.786, 0.809, 23.264], [5.978, 6.163, 19.998], [7.311, 4.307, 21.873], [5.317, 0.529, 14.101], [8.721, 5.088, 13.733], [3.532, 0.811, 23.262], [4.784, 0.81, 21.678], [7.313, 0.808, 21.876], [0.543, 2.601, 16.312], [4.785, 7.809, 21.676], [3.532, 7.813, 23.259], [3.534, 4.312, 23.264], [4.787, 0.771, 19.566], [6.166, 9.54, 20.041], [0.986, 5.567, 19.985], [0.948, 6.065, 22.156], [8.529, 9.488, 16.684], [8.572, 0.485, 18.099], [6.198, 6.059, 22.161], [7.312, 7.811, 21.874], [4.784, 4.31, 21.679], [10.036, 0.811, 21.677], [3.349, 10.076, 18.877], [10.081, 6.064, 23.63], [1.061, 6.006, 16.829], [5.845, 1.114, 17.892], [8.528, 6.298, 20.074], [2.062, 7.816, 21.868], [2.063, 0.814, 21.871], [9.129, 2.759, 16.488], [6.197, 2.557, 22.162], [10.099, 1.153, 19.448], [0.946, 9.565, 22.157], [0.566, 9.836, 19.732], [7.556, 2.372, 17.788], [10.076, 9.565, 23.632], [0.949, 2.564, 22.159], [2.387, 2.564, 23.688], [0.814, 1.198, 17.804], [1.528, 4.02, 17.591], [8.752, 10.117, 14.761], [0.814, 1.312, 14.863], [4.823, 9.56, 23.63], [8.785, 4.309, 23.26], [4.829, 2.56, 23.636], [4.831, 6.064, 23.636], [7.634, 9.56, 23.695], [2.063, 4.313, 21.873], [6.304, 9.63, 16.242], [2.265, 3.999, 19.412], [10.035, 4.31, 21.674], [0.234, 10.02, 14.364], [8.93, 6.767, 14.183], [1.806, 8.773, 14.403], [7.355, 9.419, 13.204], [10.325, 6.668, 15.38], [0.149, 1.997, 11.735], [5.202, 10.042, 11.8], [3.784, 2.639, 19.445], [7.35, 7.207, 12.68], [5.43, 0.668, 16.009], [5.418, 7.305, 15.866], [7.925, 8.053, 17.935], [7.576, 3.602, 14.659], [3.239, 3.841, 13.578], [9.837, 7.832, 13.126], [7.62, 5.809, 16.933], [0.942, 7.664, 11.645], [3.514, 7.549, 19.572]]}, "run_times": ["melt and quench of 2 cells with the learned potential PET-MAD, 64 runs (161 atoms): 1,907 to 6,423 s each on 4 vCPUs (AMD EPYC, Intel Xeon).", "r²SCAN relaxation, 124 runs (161 atoms): 119 to 1,151 s each on 16 vCPUs (AMD EPYC, Intel Xeon).", "HSE06 single point, 4 runs (161 atoms): 482 to 932 s each on 16 vCPUs (AMD EPYC, Intel Xeon)."]}